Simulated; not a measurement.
{"formula": "CuCl", "space_group": "Pa-3", "property": "elastic stiffness", "method": {"name": "r²SCAN, from the stresses under strains of about 1% with the atoms relaxed, at 0 K", "program": "dft", "known_error": "In our tests of r²SCAN on semiconductors and insulators without moments, the bulk modulus was typically 6% from the measured one (167 crystals), and the shear modulus 4%, mostly too high (57)."}, "notes": ["The constants are the independent ones, in Voigt's notation.", "The first three moduli are a polycrystal's, as Hill's means of Reuss's and Voigt's bounds, and they give the sound speeds and the Debye temperature. The hydrostatic bulk modulus is a single crystal's, in the limit of zero pressure. The minimum conductivity is Cahill's estimate of what vibrations alone would carry in the same solid fully disordered, at high temperature, and isn't the crystal's.", "An elastically stable crystal can still have unstable vibrations.", "The remaining notes are on the crystal's structure and ground state.", "Another structure of this formula, one from Alexandria in space group I4/m, lies 49 meV per atom below the crystal.", "A real form can lie above another if it is made at high pressure or temperature. DFT can also misrank two forms, as r²SCAN puts rutile above anatase, and hcp Co above bcc.", "r²SCAN binds monovalent Cu in halides too weakly against divalent Cu and the metal, by 0.3 to 0.5 eV for each Cu atom in our tests against measurement. So it makes the real CuCl, CuBr and CuI unstable, and halides with less Cu too stable.", "r²SCAN puts Cu's and Ag's filled d levels too high, so such a compound's gap is typically 1 to 2 eV too narrow, and can close."], "structure": {"cell": {"a": 6.513}, "sites": [["Cu", "8c", 0.1188, 0.1188, 0.1188], ["Cl", "8c", 0.3432, 0.3432, 0.3432]], "relaxed_in": "r²SCAN", "starting_structure": "a calculated one from the Materials Project"}, "values": {"bulk_modulus_GPa": 65.9, "shear_modulus_GPa": 20.0, "young_modulus_GPa": 54.5, "poisson_ratio": 0.36, "elastically_stable": true, "elastic_constants_GPa": {"C11": 90.7, "C12": 53.5, "C44": 21.0}, "density_g_per_cm3": 4.76, "hydrostatic_bulk_modulus_GPa": 65.9, "bulk_modulus_bounds_GPa": [65.9, 65.9], "shear_modulus_bounds_GPa": [20.0, 20.0], "universal_anisotropy_index": 0.02, "bulk_over_shear_modulus": 3.29, "young_moduli_along_x_y_z_GPa": [51.0, 51.0, 51.0], "linear_compressibilities_along_x_y_z_per_TPa": [5.06, 5.06, 5.06], "longitudinal_sound_speed_km_per_s": 4.41, "transverse_sound_speed_km_per_s": 2.05, "mean_sound_speed_km_per_s": 2.31, "debye_temperature_K": 266, "minimum_lattice_thermal_conductivity_W_per_m_K": 0.71}, "measured": ["Measured on CuCl (sphalerite, F-43m): Debye temperature 240 K (300 K).", "Measured on CuCl (F-43m): Debye temperature 179 K.", "Measured on CuCl (zincblende, F-43m): Poisson's ratio 0.396 (Hill average from single-crystal stiffnesses, ultrasonic pulse).", "Measured on CuCl (F-43m): Young's modulus 24.8 GPa.", "Measured on CuCl (zincblende, F-43m): bulk modulus 39.33 GPa (single crystal, adiabatic, ultrasonic pulse).", "Measured on CuCl (sphalerite, F-43m): bulk modulus 39.3 GPa.", "Measured on CuCl (F-43m): bulk modulus 38.1 GPa (powder, high-pressure neutron diffraction).", "Measured on CuCl (cubic, F-43m): density 4.14 g/cm³ (298 K).", "Measured on CuCl (sphalerite, F-43m): density 4.139 g/cm³ (298 K, X-ray density).", "Measured on CuCl (zincblende, F-43m): longitudinal speed of sound 3.512 km/s (Hill average from single-crystal stiffnesses, ultrasonic pulse).", "Measured on CuCl (F-43m): shear modulus 8.9 GPa.", "Measured on CuCl (zincblende, F-43m): shear modulus 8.78 GPa (Hill average from single-crystal stiffnesses, ultrasonic pulse).", "Measured on CuCl (zincblende, F-43m): transverse speed of sound 1.456 km/s (Hill average from single-crystal stiffnesses, ultrasonic pulse)."], "ground_state": {"method": "r²SCAN", "program": "dft", "energy_above_hull_meV_per_atom": 77, "magnetic_order": "none"}, "run_times": {"this_property": ["r²SCAN relaxation in a fixed cell for the elastic constants, 3 runs (16 atoms, 250 k-points): from 12 s (3 steps) to 39 s (4 steps) on 16 vCPUs (AMD EPYC), summing to 84 s."]}}